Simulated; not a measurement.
{"series": "Ions by the loss of NMe2 from AsHₙ(NMe2), in the gas", "what_changes": "the number of H ligands, n", "about": "These values are gathered from the members' own records, and the series may have further members that aren't given here. A pair of members is compared in the methods that have both. The methods disagree on it if two put it in opposite orders, each by more than any stated margin, and it's otherwise too close to tell if one is within that margin. Signs are counted likewise. A percentage is null where the mean size is within the margin. Agreement between methods doesn't show that they're right.", "quantities": [{"quantity": "the threshold at 0 K of dissociative attachment, with the electron on what is lost, in eV", "methods_and_checks": ["A threshold is the least energy that an electron has to bring for the parts at rest, with no barrier or resonance calculated, and a negative one means that the step gives out energy. Single points in PySCF, in a triple-zeta basis with diffuse functions (quadruple zeta for CCSD(T)), on ωB97X-D3(BJ) structures, with a shared spin–orbit shift and, unless the value is vertical, zero-point energy. A member may never have been made. Each ion has the lowest form that any start reached. Other isomers weren't searched for, and may lie lower. Thresholds of attachment aren't checked against measurements."], "members": [{"member": "e⁻ + As(NMe2) → As + NMe2⁻", "note": "The singlet of As(NMe2) lies too close to its triplet to be sure of its spin.", "ωB97M-V": 1.73, "PBE0-D3(BJ)": 1.8, "r²SCAN-D4": 1.75, "B2GP-PLYP-D3(BJ)": 1.76, "CCSD(T)": 1.59}, {"member": "e⁻ + AsH(NMe2) → AsH + NMe2⁻", "ωB97M-V": 1.88, "PBE0-D3(BJ)": 1.92, "r²SCAN-D4": 1.82, "B2GP-PLYP-D3(BJ)": 1.92, "CCSD(T)": 1.81}, {"member": "e⁻ + AsH2(NMe2) → AsH2 + NMe2⁻", "ωB97M-V": 1.78, "PBE0-D3(BJ)": 1.78, "r²SCAN-D4": 1.62, "B2GP-PLYP-D3(BJ)": 1.82, "CCSD(T)": 1.79}], "agreement": {"margin": 0.05, "all methods": {"on_each_member's_sign": {"agree": 3, "disagree": 0}, "on_each_pair's_order": {"agree": 1, "disagree": 1, "too_close_to_tell": 1}}, "PBE0-D3(BJ) against ωB97M-V": {"on_each_member's_sign": {"agree": 3, "disagree": 0}, "on_each_pair's_order": {"agree": 2, "disagree": 0, "too_close_to_tell": 1}, "mean_difference": 0.0367, "mean_absolute_difference_as_percent_of_the_mean_size": 2.0, "mean_absolute_difference_in_changes_between_members_as_percent_of_their_mean_size": 46.7}, "r²SCAN-D4 against ωB97M-V": {"on_each_member's_sign": {"agree": 3, "disagree": 0}, "on_each_pair's_order": {"agree": 2, "disagree": 0, "too_close_to_tell": 1}, "mean_difference": -0.0667, "mean_absolute_difference_as_percent_of_the_mean_size": 4.5, "mean_absolute_difference_in_changes_between_members_as_percent_of_their_mean_size": 120.0}, "B2GP-PLYP-D3(BJ) against ωB97M-V": {"on_each_member's_sign": {"agree": 3, "disagree": 0}, "on_each_pair's_order": {"agree": 2, "disagree": 0, "too_close_to_tell": 1}, "mean_difference": 0.0367, "mean_absolute_difference_as_percent_of_the_mean_size": 2.0, "mean_absolute_difference_in_changes_between_members_as_percent_of_their_mean_size": 6.7}, "CCSD(T) against ωB97M-V": {"on_each_member's_sign": {"agree": 3, "disagree": 0}, "on_each_pair's_order": {"agree": 1, "disagree": 0, "too_close_to_tell": 2}, "mean_difference": -0.0667, "mean_absolute_difference_as_percent_of_the_mean_size": 4.1, "mean_absolute_difference_in_changes_between_members_as_percent_of_their_mean_size": 100.0}}}, {"quantity": "the threshold at 0 K of dissociative ionisation, in eV", "methods_and_checks": ["A threshold is the least energy that an electron has to bring for the parts at rest, with no barrier or resonance calculated, and a negative one means that the step gives out energy. Single points in PySCF, in a triple-zeta basis with diffuse functions (quadruple zeta for CCSD(T)), on ωB97X-D3(BJ) structures, with a shared spin–orbit shift and, unless the value is vertical, zero-point energy. A member may never have been made. Each ion has the lowest form that any start reached. Other isomers weren't searched for, and may lie lower. The check that follows covers only the members that are marked as within it. On 16 measured thresholds of dissociative ionisation (of halomethanes, three hydrides and three carbonyls), ωB97M-V is off by a mean of 0.25 eV (2.1%), which passes the limit of 3% that was set beforehand, as do its trends."], "members": [{"member": "e⁻ + As(NMe2) → As⁺ + NMe2 + 2 e⁻", "note": "The singlet of As(NMe2) lies too close to its triplet to be sure of its spin. One determinant may give only part of the spin–orbit lowering of the free As⁺, so thresholds that produce it may be too high.", "ωB97M-V": 11.81, "PBE0-D3(BJ)": 12.02, "r²SCAN-D4": 12.12, "B2GP-PLYP-D3(BJ)": 11.9, "CCSD(T)": 11.9}, {"member": "e⁻ + AsH(NMe2) → AsH⁺ + NMe2 + 2 e⁻", "ωB97M-V": 11.78, "PBE0-D3(BJ)": 11.95, "r²SCAN-D4": 12.02, "B2GP-PLYP-D3(BJ)": 11.87, "CCSD(T)": 11.88}, {"member": "e⁻ + AsH2(NMe2) → AsH2⁺ + NMe2 + 2 e⁻", "ωB97M-V": 11.56, "PBE0-D3(BJ)": 11.66, "r²SCAN-D4": 11.69, "B2GP-PLYP-D3(BJ)": 11.63, "CCSD(T)": 11.65}], "agreement": {"margin": 0.05, "all methods": {"on_each_member's_sign": {"agree": 3, "disagree": 0}, "on_each_pair's_order": {"agree": 2, "disagree": 0, "too_close_to_tell": 1}}, "PBE0-D3(BJ) against ωB97M-V": {"on_each_member's_sign": {"agree": 3, "disagree": 0}, "on_each_pair's_order": {"agree": 2, "disagree": 0, "too_close_to_tell": 1}, "mean_difference": 0.16, "mean_absolute_difference_as_percent_of_the_mean_size": 1.4, "mean_absolute_difference_in_changes_between_members_as_percent_of_their_mean_size": 44.0}, "r²SCAN-D4 against ωB97M-V": {"on_each_member's_sign": {"agree": 3, "disagree": 0}, "on_each_pair's_order": {"agree": 2, "disagree": 0, "too_close_to_tell": 1}, "mean_difference": 0.227, "mean_absolute_difference_as_percent_of_the_mean_size": 1.9, "mean_absolute_difference_in_changes_between_members_as_percent_of_their_mean_size": 72.0}, "B2GP-PLYP-D3(BJ) against ωB97M-V": {"on_each_member's_sign": {"agree": 3, "disagree": 0}, "on_each_pair's_order": {"agree": 2, "disagree": 0, "too_close_to_tell": 1}, "mean_difference": 0.0833, "mean_absolute_difference_as_percent_of_the_mean_size": 0.7, "mean_absolute_difference_in_changes_between_members_as_percent_of_their_mean_size": 8.0}, "CCSD(T) against ωB97M-V": {"on_each_member's_sign": {"agree": 3, "disagree": 0}, "on_each_pair's_order": {"agree": 2, "disagree": 0, "too_close_to_tell": 1}, "mean_difference": 0.0933, "mean_absolute_difference_as_percent_of_the_mean_size": 0.8, "mean_absolute_difference_in_changes_between_members_as_percent_of_their_mean_size": 4.0}}}, {"quantity": "the threshold at 0 K of dissociative attachment, with the electron on what remains, in eV", "methods_and_checks": ["A threshold is the least energy that an electron has to bring for the parts at rest, with no barrier or resonance calculated, and a negative one means that the step gives out energy. Single points in PySCF, in a triple-zeta basis with diffuse functions (quadruple zeta for CCSD(T)), on ωB97X-D3(BJ) structures, with a shared spin–orbit shift and, unless the value is vertical, zero-point energy. A member may never have been made. Each ion has the lowest form that any start reached. Other isomers weren't searched for, and may lie lower. Thresholds of attachment aren't checked against measurements."], "members": [{"member": "e⁻ + As(NMe2) → As⁻ + NMe2", "note": "The singlet of As(NMe2) lies too close to its triplet to be sure of its spin.", "ωB97M-V": 1.4, "PBE0-D3(BJ)": 1.41, "r²SCAN-D4": 1.3, "B2GP-PLYP-D3(BJ)": 1.51, "CCSD(T)": 1.39}, {"member": "e⁻ + AsH(NMe2) → AsH⁻ + NMe2", "ωB97M-V": 1.3, "PBE0-D3(BJ)": 1.29, "r²SCAN-D4": 1.17, "B2GP-PLYP-D3(BJ)": 1.41, "CCSD(T)": 1.3}, {"member": "e⁻ + AsH2(NMe2) → AsH2⁻ + NMe2", "ωB97M-V": 1.06, "PBE0-D3(BJ)": 1.01, "r²SCAN-D4": 0.86, "B2GP-PLYP-D3(BJ)": 1.16, "CCSD(T)": 1.08}], "agreement": {"margin": 0.05, "all methods": {"on_each_member's_sign": {"agree": 3, "disagree": 0}, "on_each_pair's_order": {"agree": 3, "disagree": 0}}, "PBE0-D3(BJ) against ωB97M-V": {"on_each_member's_sign": {"agree": 3, "disagree": 0}, "on_each_pair's_order": {"agree": 3, "disagree": 0}, "mean_difference": -0.0167, "mean_absolute_difference_as_percent_of_the_mean_size": 1.9, "mean_absolute_difference_in_changes_between_members_as_percent_of_their_mean_size": 17.6}, "r²SCAN-D4 against ωB97M-V": {"on_each_member's_sign": {"agree": 3, "disagree": 0}, "on_each_pair's_order": {"agree": 3, "disagree": 0}, "mean_difference": -0.143, "mean_absolute_difference_as_percent_of_the_mean_size": 11.4, "mean_absolute_difference_in_changes_between_members_as_percent_of_their_mean_size": 29.4}, "B2GP-PLYP-D3(BJ) against ωB97M-V": {"on_each_member's_sign": {"agree": 3, "disagree": 0}, "on_each_pair's_order": {"agree": 3, "disagree": 0}, "mean_difference": 0.107, "mean_absolute_difference_as_percent_of_the_mean_size": 8.5, "mean_absolute_difference_in_changes_between_members_as_percent_of_their_mean_size": 2.9}, "CCSD(T) against ωB97M-V": {"on_each_member's_sign": {"agree": 3, "disagree": 0}, "on_each_pair's_order": {"agree": 3, "disagree": 0}, "mean_difference": 0.00333, "mean_absolute_difference_as_percent_of_the_mean_size": 0.8, "mean_absolute_difference_in_changes_between_members_as_percent_of_their_mean_size": 8.8}}}]}